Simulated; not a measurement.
{"formula": "AgCrSe2", "space_group": "R-3m", "property": "effective masses", "method": {"name": "r²SCAN without spin–orbit coupling or phonons, as the bare bands' conductivity masses, averaged over each edge's carriers at 300 K", "program": "The DFT code and BoltzTraP2 26.3.1", "known_error": "We have no test on magnets, whose masses depend strongly on the functional."}, "notes": ["A carrier's mass is the harmonic mean over directions.", "The distance to the next band is the least at one k-point, among the states within 0.1 eV of the edge.", "Spin–orbit coupling splits a degenerate valence top, and can make the holes' density-of-states mass lighter.", "The moments are held in their order, which a real crystal may have lost at 300 K. Another order, even of nearly the same energy, can halve or double a heavy mass.", "The remaining notes are on the crystal's structure and ground state.", "The crystal lies 33 meV per atom above another structure of this formula, a measured one (COD 9012117) in space group R3m.", "r²SCAN can choose the wrong magnetic order, or give one to a crystal that really has none."], "caution": "Some of these results are doubtful; see the notes after them.", "structure": {"cell": {"a": 3.72, "c": 19.918}, "sites": [["Ag", "3a", 0, 0, 0], ["Cr", "3b", 0, 0, 0.5], ["Se", "6c", 0, 0, 0.2372]], "relaxed_in": "r²SCAN", "starting_structure": "a calculated one from the Alexandria database"}, "values": {"electron_mass_mₑ": 0.61, "electron_masses_by_direction_mₑ": {"in the ab plane": 0.41, "along c": 14}, "electron_density_of_states_mass_mₑ": 3.1, "effective_density_of_conduction_states_at_300_K_per_cm3": 1.3e+20, "distance_to_the_next_conduction_band_of_its_spin_eV": 0.79, "hole_mass_mₑ": 0.5, "hole_masses_by_direction_mₑ": {"in the ab plane": 0.4, "along c": 0.94}, "hole_density_of_states_mass_mₑ": 1.0, "effective_density_of_valence_states_at_300_K_per_cm3": 2.7e+19, "distance_to_the_next_valence_band_of_its_spin_eV": 0.0}, "ground_state": {"method": "r²SCAN", "program": "dft", "energy_above_hull_meV_per_atom": 33, "magnetic_order": "antiferromagnetic"}, "notes_on_the_results": {"notes": ["Two bands of one spin meet at the valence top, to within 5 meV.", "The gap of these bands, 0.42 eV, is well under HSE06's, 0.77, but HSE06 can overstate the gaps of such compounds, so either may be the nearer.", "The real crystal may be a metal, without these band edges.", "The magnetic cell is twice as large as the crystal's primitive cell. That folds the bands, so the next band can be the same one, brought from another wavevector.", "The remaining notes are on the crystal's structure and ground state.", "Without a U, the gap in r²SCAN of a compound with moments on an open d shell can be several times too narrow."]}, "run_times": {"this_property": ["r²SCAN single point with band energies, 6 runs (8 atoms, 1,568 k-points, spin-polarised): from 22 s (bands at 49 k-points) to 42 s (bands at 263 k-points) on 16 vCPUs (AMD EPYC), summing to 3.3 min.", "BoltzTraP2, band interpolation and Boltzmann transport (8 atoms, 10 bands, 789 irreducible k-points): 49 s on 4 vCPUs (AMD EPYC).", "Together these used 56 vCPU-minutes."]}}